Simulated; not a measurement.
{"formula": "BaCu6As2", "space_group": "P4/mmm", "property": "orbital make-up of the electronic states", "method": {"name": "r²SCAN, with Löwdin's projections of the states", "program": "our DFT code", "known_error": "In our tests on 61 crystals, our DFT code and VASP agreed within 0.05 eV on a centre and 1 point on a share nine times in ten, but another choice of orbitals often changes a share by 10 to 60% of itself, and typically moves a centre by 0.1 eV, or by 0.3 for an early metal's d and 0.7 for a metal's p."}, "notes": ["Our DFT code projects the states on free atoms' orbitals, made orthogonal by Löwdin's method, and our own script averages over energy, so counts and shares are approximate.", "A shell's centre is the mean energy of the middle 80% of its filled states, over all its element's atoms, and its marks are the means around their 10% and 90% points. Its count includes its share of the bonds, so a formally empty shell has one too.", "Energies are from the Fermi level, and states are counted down to −12 eV, or −17 for Ba 5p, As 4s and As 4p. A shell may have gaps between its marks, so its centre is a mean and needn't be a level. Weight in a distant band can pull a mark far out, and the centre too.", "Densities of states are of both spins, and are converged to about 5%, except beside narrow peaks and in dips. Those at the Fermi level are averaged over about 0.1 eV, so beside a steep edge they take in its tail.", "The rest of the states lies in shells that aren't named, such as most elements' outer s, or in no orbital, as between the atoms. Most metals' empty p shells aren't projected on, so their neighbours' counts and shares take in part of that weight.", "The empty d shell of Ba is projected on for the shares, and not for the counts.", "The d shell of Ba is wide enough to take in part of the neighbours' states, so its weight at the Fermi level can be too high.", "These states are calculated without spin–orbit coupling, which would split Ba 5p."], "structure": {"cell": {"a": 4.158, "c": 8.801}, "sites": [["Ba", "1a", 0, 0, 0], ["Cu", "1b", 0, 0, 0.5], ["Cu", "1d", 0.5, 0.5, 0.5], ["Cu", "4i", 0, 0.5, 0.3429], ["As", "2h", 0.5, 0.5, 0.2032]], "relaxed_in": "r²SCAN", "starting_structure": "a calculated one from the Materials Project"}, "values": {"filled_shells": {"Ba 5p": {"electrons_per_atom": 6.0, "centre_eV": -13.83, "lower_mark_eV": -14.2, "upper_mark_eV": -12.9}, "Cu 3d": {"electrons_per_atom": 9.8, "centre_eV": -2.95, "lower_mark_eV": -4.4, "upper_mark_eV": -1.7}, "As 4s": {"electrons_per_atom": 1.8, "centre_eV": -11.16, "lower_mark_eV": -12.4, "upper_mark_eV": -5.3}, "As 4p": {"electrons_per_atom": 4.4, "centre_eV": -3.27, "lower_mark_eV": -5.7, "upper_mark_eV": -0.6}}, "states_at_the_fermi_level_per_eV_per_atom": 0.33, "mean_states_per_eV_per_atom_in_ranges_from_the_fermi_level": {"−1.5 to 0 eV": 0.51, "−0.3 to 0 eV": 0.37, "0 to 0.3 eV": 0.23, "0 to 1.5 eV": 0.25}, "shares_at_the_fermi_level_percent": {"As 4p": 36, "Cu 3d": 30, "Ba 5d": 8, "As 4s": 1, "the rest": 25}, "states_at_the_fermi_level_per_eV_per_atom_of_its_element": {"Ba 5d": 0.23, "Cu 3d": 0.15, "As 4s": 0.014, "As 4p": 0.53}}, "ground_state": {"method": "r²SCAN", "program": "our DFT code", "energy_above_hull_meV_per_atom": 14, "magnetic_order": "none"}, "notes_on_the_results": {"notes": ["Within 1.5 eV of the Fermi level the density of states, per eV and atom and averaged over about 0.1 eV, is highest (0.73) at −1.35 eV. Within 1.5 eV of the Fermi level it is lowest (0.19) at +0.35 eV."]}, "run_times": {"this_property": ["Our DFT code, r²SCAN single point with density of states, 2 runs (9 atoms, 324 k-points, 2,048-point k-mesh for the density of states): 14 to 16 s each on 16 vCPUs (AMD EPYC).", "Of these, the runs added for the analysis of the shells (methods run: r²SCAN) used 3.7 vCPU-minutes.", "Of these, the runs added for the analysis of the Fermi level (methods run: r²SCAN) used 4.3 vCPU-minutes.", "A calculation may also rest on runs that weren't added for it."]}}